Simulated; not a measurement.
{"material": "amorphous Si₅₁C₄₉ at 2.092 g/cm³", "family": "covalent amorphous films", "design": {"base": "Si", "second": "C", "second_percent": 49, "third": null, "third_percent": 0, "fourth": null, "fourth_percent": 0, "packing": 81}, "method": "VASP, version 6.6.1. Learned potentials (NEP89, and with Si also a NEP fitted to PBEsol) cool six melts of 100 to 155 atoms at the design's density, with springs that keep H₂, N₂ and O₂ from forming, and with Si also keep O from bonding to C or H. Each melt is cooled at four rates, and PET-MAD anneals the lowest in energy of those with no crystallites or stacked layers, so a design can end amorphous only because it was cooled faster. r²SCAN+rVV10 (PAW, one k-point) relaxes each glass's atoms at 0 K, and gives its stresses under strains of 1.5%, in which the potential proposes how the ions follow. Directions in which it slides are pinned, which can raise a modulus and lower κ, and a cell over 1.6 times as stiff as the median is left out. On four cells, r²SCAN gives the spectrum of independent electrons, whose empty bands are raised by HSE06's shift, and a finite field gives ε∞ and the Born charges, for κ. Where those miss their sum rule by over 0.015 e an atom the field is run again, and one that stays over 0.1 is left out. The index is from that ε∞, with the spectrum's dispersion. A cell has no ε∞ where its r²SCAN gap at the field's one k-point is under 0.25 eV, or where ε∞ differs by over 1.4 times between axes, is over 20, or lies far above its own spectrum's sum. Each cell's numbers of atoms are rounded so that it has an even number of electrons. The random starts are fixed, so a design always gives the same cells, and designs a point or two apart often share some.", "check_against_measurements": {"summary": "Against measurements on deposited films, at their measured densities, this method's mean error, and its root-mean-square error in a change, were: Young's modulus 15% high and 31% (9 cases, and 4 with no value); index 31% high and 76% (10 cases, and 7 with no value); dielectric constant κ 4% low and 23% (13 cases, and 1 with no value). Over amorphous materials of all sorts, they were 1% high and 2% for 50 bond lengths, and 1% high and 13% for 53 coordination numbers. The index did no better than predicting no change. No formation energy or thermal conductivity was compared.", "properties": {"Young's modulus": {"bar": "missed, with an error in a change of 31%, against a bar of 22% and 143% for predicting no change", "least_change_taken_as_resolved": "37%"}, "dielectric constant κ": {"bar": "missed, with an error in a change of 23%, against a bar of 15% and 40% for predicting no change", "least_change_taken_as_resolved": "27%"}, "mean bond length": {"bar": "missed, with an error in a change of 2.7% among films, against a bar of 2% and 22% for predicting no change", "least_change_taken_as_resolved": "4%"}, "mean coordination number": {"bar": "missed, with an error in a change of 13% (15% among films), against a bar of 10% and 69% for predicting no change", "least_change_taken_as_resolved": "17%"}}, "failed": {"refractive index": "an error in a change of 76%, against a bar of 3.5% and 18% for predicting no change"}}, "no_result": "Too few cells gave a relaxed glass. At this density 6 of the 6 melts ended with a large hole, or with no network that runs through the cell in all three directions, and are left out.", "run_times": ["melt and quenches on learned NEPs in LAMMPS, and an anneal on PET-MAD-S 1.6, 6 runs (100 atoms): 2,034 to 14,899 s each on 4 vCPUs (AMD EPYC, Intel Xeon)."]}